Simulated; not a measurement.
{"material": "amorphous SiO₂/largely crystalline HfO₂ with an oxide layer of 50% In and 50% Mo", "family": "dipole layers between amorphous silica and largely crystalline hafnia", "design": {"dopant": "Mo", "codopant": "In", "share": 50}, "added_cations_1e14_per_cm2": {"In": 3.63, "Mo": 3.63}, "method": "Learned potentials made this structure. NEP89 quenched the two films, and PET-MAD relaxed them, and then, with every mass set to 25 u, melted the middle of the stack at 5000 K, held it at 3200 K for 4.5 ps, cooled it to 1400 K in 9 ps and then to 100 K, and relaxed it. r²SCAN at 500 eV (PAW, Γ point, dipole correction) then relaxed it for up to 12 steps, towards 0.12 eV/Å. Atoms tagged 0 stayed where the potentials put them, and those tagged 2 moved as one body. The undoped stacks' and crystalline oxides' values were calculated beforehand in the DFT code, with the same PAW files. A threshold shift is the vacuum step of a blank, which is the same stack with a layer of HfO₂, less this stack's.", "check_against_measurements": "This method missed its check: for six elements, differences between mean shifts were 0.32 V off, where 0.25 was allowed and predicting no change gives 0.44. That supports a large change's direction, and not its size. The other quantities are unchecked. No measured shift was compared for In. No measured shift was compared for Mo.", "limits": "There is no silicon channel, gate metal or fixed charge, and the layer was put at the interface by hand. The potentials have no explicit long-range electrostatics. PET-MAD's energies favour large dipoles more than r²SCAN's do, so it probably exaggerates differences between layers. The slab's free faces can set its gap. The melt's height is fixed by an assumed volume for each oxide, which the added thickness mostly repeats.", "note": "This is one small glass. Its step scatters from glass to glass by 0.6 to 1.2 V, depending on the layer, so only the mean of many is a prediction. A state's shares are as the DFT code divides it among the atoms, and another division would give other shares.", "zero_of_the_shifts": "The blank only adds HfO₂ to HfO₂, which should shift nothing, yet its vacuum step lies 0.26 ± 0.05 V from that of the stack with no layer, for an unknown cause. So the zero of these shifts is unsure by about that much, and those from the blank were mostly more negative than the measured ones. This layer's mean shift is negative from the blank and positive from the stack with no layer, so the calculation doesn't show which way it moves a threshold.", "threshold_shift_of_all_cells_V": {"mean": -0.236, "standard_error": 0.079, "cells": 126, "mean_from_the_stack_with_no_layer": 0.022}, "r2SCAN": {"vacuum_step_hafnia_less_silica_eV": -2.559, "slab_gap_eV": 2.124, "highest_filled_state_shares": {"Si": 0.03, "O": 0.95, "Hf": 0.0, "Mo": 0.01, "In": 0.02}, "lowest_empty_state_shares": {"Si": 0.0, "O": 0.36, "Hf": 0.02, "Mo": 0.57, "In": 0.05}, "threshold_shift_V": 0.477, "largest_force_left_eV_per_angstrom": 0.508, "dopants": {"In": {"effective_coordination_number": 4.43, "oxygen_bond_angstrom": 2.088, "share_of_its_oxygens_on_Si": 0.35, "share_of_its_oxygens_on_Hf": 0.35}, "Mo": {"effective_coordination_number": 3.85, "oxygen_bond_angstrom": 1.786, "share_of_its_oxygens_on_Si": 0.0, "share_of_its_oxygens_on_Hf": 0.56}}, "Si_O_Si_bridges": 45, "oxygens_on_one_Si": 6, "O_O_bonds": 0}, "structure_from_the_learned_potentials": {"cell_angstrom": [10.5, 10.5, 30.0], "elements": "Si Si Si O O Si O Si O O O O O Si O Si O Si O O O Si O O Si O O O O O Si Si Si O Si Si O Si O O O O Si O Si O O O O O Si Si O O O Si Si O O O Si O O Si O O O O O O O O Hf O O O Hf O O O O O O O O O O O Hf Hf O O O O Hf O Hf Hf Hf Hf Hf O O O O Hf O Hf O Hf Hf O O O O Hf O O Hf O Hf Hf Hf O O Hf Hf O Hf Hf O O O O Hf O O O O O O O O O Mo O O Mo In O In Mo O O O O O O O O O In O In O Mo O O O O", "tags": "10000010011110101010001000001111110011000001101000111111111011110110100012221221221222211111122111212121121212221121112221122111221221211122122111111111111111111111111111", "positions_angstrom": [[6.495, 6.852, 13.839], [4.351, 6.326, 8.859], [2.448, 8.462, 8.011], [2.838, 4.144, 6.17], [7.627, 9.33, 5.313], [5.653, 1.527, 7.76], [5.245, 0.639, 9.016], [7.677, 0.293, 6.007], [6.146, 0.677, 6.441], [6.953, 10.398, 16.272], [7.488, 8.13, 13.672], [4.031, 6.099, 10.443], [5.234, 8.17, 17.238], [7.079, 5.138, 6.113], [7.853, 9.714, 11.493], [1.261, 4.443, 6.42], [1.983, 4.496, 10.367], [0.442, 7.311, 6.361], [4.118, 9.6, 10.877], [1.574, 8.473, 6.627], [0.241, 3.421, 5.619], [9.214, 2.897, 5.936], [7.496, 3.904, 10.961], [8.537, 1.519, 5.276], [8.112, 7.9, 5.943], [5.745, 7.101, 8.701], [7.882, 7.853, 7.564], [10.353, 6.924, 7.812], [10.01, 3.686, 10.121], [10.397, 0.067, 11.633], [0.051, 7.606, 9.299], [9.184, 10.119, 10.655], [7.631, 5.5, 11.39], [0.134, 6.212, 10.102], [7.291, 6.694, 8.553], [4.309, 4.074, 6.849], [5.664, 9.78, 12.984], [7.265, 9.633, 13.014], [3.362, 9.729, 8.359], [4.557, 2.524, 7.161], [8.149, 4.062, 5.551], [8.451, 0.153, 7.425], [8.473, 1.536, 8.293], [9.533, 8.746, 9.826], [3.874, 0.084, 9.629], [7.405, 5.312, 7.705], [1.47, 8.368, 9.293], [3.285, 7.091, 7.925], [7.002, 2.208, 8.363], [9.685, 7.836, 5.508], [4.155, 10.014, 12.47], [9.076, 3.653, 11.441], [7.818, 6.446, 10.068], [2.68, 5.699, 12.68], [9.456, 2.437, 12.404], [0.222, 1.368, 12.581], [3.058, 2.104, 11.59], [8.943, 0.953, 9.733], [1.519, 2.198, 12.077], [4.376, 4.826, 8.284], [3.167, 5.005, 11.33], [6.512, 6.067, 12.403], [3.841, 3.534, 11.62], [0.623, 4.732, 9.593], [0.984, 4.418, 8.04], [3.015, 1.376, 10.107], [3.874, 1.106, 12.564], [9.368, 2.627, 7.533], [7.989, 0.244, 13.892], [7.318, 6.586, 5.378], [1.026, 5.926, 5.783], [5.529, 4.662, 5.923], [1.568, 9.922, 20.6], [3.896, 6.406, 22.901], [6.384, 1.159, 24.66], [3.896, 9.905, 22.903], [6.801, 2.846, 20.617], [6.426, 6.406, 22.703], [1.179, 6.402, 22.724], [5.295, 1.095, 21.001], [6.383, 4.657, 24.658], [3.584, 1.152, 24.721], [5.573, 9.96, 18.975], [8.823, 8.153, 24.724], [1.138, 4.652, 24.68], [6.383, 8.162, 24.653], [9.153, 2.899, 22.909], [5.461, 2.929, 19.171], [6.73, 9.967, 20.689], [4.088, 8.13, 19.371], [2.662, 4.679, 20.916], [0.138, 4.736, 20.702], [4.52, 1.449, 17.203], [6.425, 9.912, 22.699], [2.435, 6.403, 24.304], [8.051, 9.979, 18.893], [1.554, 6.374, 20.614], [9.168, 4.545, 19.085], [10.271, 1.15, 23.204], [9.404, 1.1, 19.367], [7.676, 9.904, 24.288], [2.613, 8.143, 20.85], [1.18, 9.904, 22.723], [0.156, 4.528, 17.559], [5.642, 6.389, 19.094], [2.435, 2.901, 24.303], [3.006, 6.403, 19.069], [10.268, 4.65, 23.206], [7.834, 8.279, 20.817], [7.676, 6.403, 24.291], [2.435, 9.903, 24.304], [9.152, 9.901, 22.907], [0.074, 7.988, 20.97], [9.809, 1.195, 17.163], [6.428, 2.902, 22.701], [1.53, 2.933, 20.589], [7.917, 7.986, 17.435], [7.91, 1.081, 20.886], [7.676, 2.9, 24.29], [3.583, 8.153, 24.72], [5.014, 4.655, 23.184], [4.17, 4.643, 19.404], [6.91, 6.364, 20.683], [1.18, 2.897, 22.722], [3.899, 2.904, 22.905], [9.33, 8.276, 19.338], [4.094, 1.254, 19.262], [3.056, 9.874, 19.066], [5.013, 8.157, 23.182], [5.016, 1.155, 23.184], [2.609, 1.18, 20.768], [1.139, 8.154, 24.681], [8.822, 4.65, 24.722], [8.619, 6.416, 19.507], [10.269, 8.153, 23.206], [5.345, 4.709, 21.069], [0.08, 1.197, 21.08], [0.133, 9.905, 19.2], [1.14, 1.154, 24.681], [8.826, 1.149, 24.722], [4.251, 3.07, 14.871], [9.153, 6.402, 22.912], [3.582, 4.654, 24.719], [5.283, 8.208, 21.006], [5.045, 2.963, 16.338], [0.299, 7.269, 18.148], [3.056, 9.181, 13.268], [0.354, 7.356, 16.301], [3.15, 7.266, 13.806], [7.907, 4.996, 17.505], [6.211, 6.152, 17.009], [0.367, 2.827, 16.915], [9.902, 3.115, 15.386], [7.859, 4.551, 20.815], [7.056, 5.871, 15.047], [8.228, 2.755, 19.065], [2.968, 2.994, 19.083], [6.765, 2.986, 15.925], [4.697, 4.623, 17.223], [0.426, 0.905, 14.091], [10.197, 8.923, 15.876], [8.421, 4.465, 15.559], [1.954, 2.535, 16.464], [9.413, 0.329, 15.269], [9.044, 5.154, 12.211], [6.687, 9.286, 17.51], [0.328, 2.551, 18.965], [1.979, 7.225, 15.626], [9.876, 6.168, 15.505], [5.058, 7.136, 14.457]]}, "structure_after_r2SCAN": {"cell_angstrom": [10.5, 10.5, 30.0], "elements": "Si Si Si O O Si O Si O O O O O Si O Si O Si O O O Si O O Si O O O O O Si Si Si O Si Si O Si O O O O Si O Si O O O O O Si Si O O O Si Si O O O Si O O Si O O O O O O O O Hf O O O Hf O O O O O O O O O O O Hf Hf O O O O Hf O Hf Hf Hf Hf Hf O O O O Hf O Hf O Hf Hf O O O O Hf O O Hf O Hf Hf Hf O O Hf Hf O Hf Hf O O O O Hf O O O O O O O O O Mo O O Mo In O In Mo O O O O O O O O O In O In O Mo O O O O", "tags": "10000010011110101010001000001111110011000001101000111111111011110110100012221221221222211111122111212121121212221121112221122111221221211122122111111111111111111111111111", "positions_angstrom": [[6.451, 6.737, 13.528], [4.351, 6.326, 8.859], [2.448, 8.462, 8.011], [2.838, 4.144, 6.17], [7.627, 9.33, 5.313], [5.653, 1.527, 7.76], [5.282, 0.615, 9.007], [7.677, 0.293, 6.007], [6.146, 0.677, 6.441], [7.316, 10.795, 16.068], [7.422, 7.938, 13.097], [4.048, 6.132, 10.449], [5.506, 8.505, 16.806], [7.079, 5.138, 6.113], [7.875, 9.875, 11.345], [1.261, 4.443, 6.42], [2.052, 4.499, 10.288], [0.442, 7.311, 6.361], [4.237, 9.621, 10.91], [1.574, 8.473, 6.627], [0.241, 3.421, 5.619], [9.214, 2.897, 5.936], [7.568, 3.737, 10.804], [8.537, 1.519, 5.276], [8.112, 7.9, 5.943], [5.745, 7.101, 8.701], [7.882, 7.853, 7.564], [10.353, 6.924, 7.812], [10.11, 3.64, 10.175], [10.506, 0.028, 11.565], [0.069, 7.577, 9.3], [9.267, 10.146, 10.58], [7.581, 5.313, 11.289], [0.128, 6.185, 10.113], [7.291, 6.694, 8.553], [4.309, 4.074, 6.849], [5.826, 9.971, 13.016], [7.378, 9.554, 12.851], [3.362, 9.729, 8.359], [4.557, 2.524, 7.161], [8.149, 4.062, 5.551], [8.451, 0.153, 7.425], [8.473, 1.536, 8.293], [9.557, 8.733, 9.806], [3.926, 0.056, 9.629], [7.405, 5.312, 7.705], [1.494, 8.33, 9.309], [3.285, 7.091, 7.925], [7.002, 2.208, 8.363], [9.685, 7.836, 5.508], [4.297, 10.087, 12.492], [9.098, 3.523, 11.412], [7.822, 6.362, 10.064], [2.63, 5.661, 12.626], [9.465, 2.312, 12.386], [0.306, 1.331, 12.517], [3.101, 2.113, 11.552], [9.064, 0.999, 9.695], [1.55, 2.23, 12.004], [4.376, 4.826, 8.284], [3.2, 4.994, 11.285], [6.357, 5.743, 12.242], [3.888, 3.539, 11.567], [0.654, 4.718, 9.589], [0.984, 4.418, 8.04], [3.054, 1.34, 10.101], [3.904, 1.151, 12.57], [9.368, 2.627, 7.533], [8.386, -0.234, 13.848], [7.318, 6.586, 5.378], [1.026, 5.926, 5.783], [5.529, 4.662, 5.923], [1.872, 10.22, 20.244], [4.221, 6.705, 22.544], [6.708, 1.459, 24.303], [4.221, 10.204, 22.546], [7.105, 3.126, 20.252], [6.75, 6.705, 22.346], [1.503, 6.701, 22.368], [5.61, 1.376, 20.648], [6.707, 4.956, 24.301], [3.908, 1.451, 24.364], [5.878, 10.207, 18.647], [9.148, 8.453, 24.367], [1.462, 4.952, 24.324], [6.708, 8.462, 24.296], [9.477, 3.198, 22.552], [5.755, 3.205, 18.822], [7.059, 10.248, 20.335], [4.392, 8.436, 19.019], [2.93, 5.002, 20.481], [0.408, 5.013, 20.416], [4.799, 1.706, 16.868], [6.75, 10.212, 22.342], [2.759, 6.702, 23.947], [8.376, 10.237, 18.566], [1.8, 6.709, 20.137], [9.492, 4.815, 18.736], [10.595, 1.45, 22.847], [9.71, 1.392, 19.019], [8.001, 10.203, 23.931], [2.912, 8.426, 20.461], [1.504, 10.203, 22.366], [0.556, 4.911, 17.146], [5.966, 6.704, 18.719], [2.759, 3.201, 23.947], [3.362, 6.71, 18.67], [10.592, 4.95, 22.849], [8.164, 8.562, 20.504], [8.0, 6.703, 23.934], [2.759, 10.202, 23.948], [9.477, 10.201, 22.55], [0.376, 8.337, 20.668], [10.154, 1.482, 16.856], [6.752, 3.201, 22.344], [1.818, 3.263, 20.222], [8.18, 8.251, 17.061], [8.22, 1.37, 20.538], [8.0, 3.199, 23.933], [3.908, 8.452, 24.363], [5.339, 4.955, 22.828], [4.454, 4.938, 19.03], [7.203, 6.652, 20.332], [1.505, 3.196, 22.365], [4.223, 3.204, 22.548], [9.634, 8.533, 19.037], [4.38, 1.549, 18.924], [3.364, 10.184, 18.734], [5.338, 8.456, 22.825], [5.34, 1.454, 22.827], [2.902, 1.496, 20.42], [1.464, 8.454, 24.324], [9.146, 4.949, 24.365], [8.839, 6.697, 19.115], [10.593, 8.452, 22.849], [5.638, 5.023, 20.699], [0.391, 1.5, 20.706], [0.446, 10.18, 18.847], [1.464, 1.454, 24.324], [9.15, 1.449, 24.366], [4.558, 3.329, 14.56], [9.478, 6.702, 22.555], [3.906, 4.954, 24.362], [5.602, 8.487, 20.655], [5.367, 3.208, 16.016], [0.668, 7.221, 18.23], [3.22, 9.232, 13.317], [0.639, 7.081, 16.259], [3.184, 7.273, 13.62], [8.33, 5.204, 17.09], [6.601, 6.401, 16.729], [0.676, 3.118, 16.519], [10.318, 3.458, 14.984], [8.153, 4.836, 20.441], [7.207, 5.991, 14.774], [8.515, 3.038, 18.72], [3.25, 3.28, 18.714], [7.084, 3.162, 15.568], [5.05, 4.864, 16.893], [0.594, 0.906, 14.028], [10.658, 8.786, 16.093], [8.646, 4.606, 15.051], [2.256, 2.79, 16.109], [9.754, 0.102, 15.262], [8.926, 4.981, 12.272], [6.949, 9.557, 17.157], [0.546, 2.98, 18.613], [2.228, 6.994, 15.563], [10.089, 6.322, 15.115], [5.082, 7.07, 14.236]]}, "run_times": ["melt and quench of 2 cells with the learned potential PET-MAD, 64 runs (170 atoms): 1,964 to 9,350 s each on 4 vCPUs (AMD EPYC, Intel Xeon).", "r²SCAN relaxation, 128 runs (170 atoms): 116 to 1,309 s each on 16 vCPUs (AMD EPYC, Intel Xeon).", "HSE06 single point, 4 runs (170 atoms): 805 to 995 s each on 16 vCPUs (Intel Xeon)."]}